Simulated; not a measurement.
{"formula": "Y2Ni15Ru2", "space_group": "R-3m", "property": "relaxed structure and formation energy", "method": {"name": "r²SCAN", "program": "dft", "known_error": "On magnetic metals in our tests, it missed measured formation enthalpies by 0.08 eV per atom and volumes by 2% on average. Its competing phases and elements may have used any of our builds. Put on one zero, their energies agreed within 0.13 meV per atom in nine of ten, but about one magnetic run in fifty ended in another state."}, "notes": ["A learned potential took the relaxation's first steps, and DFT finished it. No distortion of lower symmetry was looked for, except any that an order of spins or orbitals brings, so the crystal may be unstable against one.", "The hull is built from a list of measured and predicted phases of these elements, in the same method. Most of those were relaxed by a learned potential and then loosely by DFT, which in a few left the potential's cell as it was.", "In our tests the cohesive energies of 22 transition metals missed by 0.4 eV per atom on average, and a compound carries its elements' errors in proportion.", "The states at the Fermi level are averaged over about 0.1 eV.", "A label such as Ni1 counts that element's sites, in the structure's order.", "The formation energy is relative to hcp Y (ferromagnetic in r²SCAN, unlike the real metal; the moments lower that metal by about 40 meV per Y atom), ferromagnetic fcc Ni and hcp Ru.", "Our list of phases has no other structure of this formula, so none was compared.", "The calculation leaves out spin–orbit coupling, which is strong on Ru, and can change or remove the moments, and with them the order and any gap.", "r²SCAN can give a metal moments that are too large, or that the real one lacks, and can choose the wrong order."], "values": {"formation_energy_eV_per_atom": -0.151, "energy_above_hull_meV_per_atom": 33, "cohesive_energy_eV_per_atom": 4.92, "band_gap_eV": 0.0, "states_at_fermi_level_per_eV_per_atom": 0.97, "unenhanced_sommerfeld_coefficient_mJ_per_K2_per_mol_of_atoms": 2.28, "density_g_per_cm3": 8.74, "volume_Å3_per_atom": 12.61, "magnetic_order": "ferromagnetic", "kind_of_order_is_decided_in_this_method": true, "net_moment_μB_per_formula_unit": 10.57, "dimensions_of_bonding": 3, "is_polar": false, "nearest_neighbours_Å": {"Ni–Ni": 2.38, "Ru–Ru": 2.39, "Y–Ni": 2.92}, "neighbours": {"Y": "18 Ni at 2.92 to 3.21 Å and 1 Ru at 2.97 Å", "Ni1": "8 Ni (4 at 2.38 and 4 at 2.39 Å), 2 Ru at 2.53 Å and 2 Y at 3.21 Å [icosahedron]", "Ni2": "8 Ni at 2.38 to 2.53 Å, 2 Ru at 2.74 Å and 2 Y at 2.92 Å", "Ni3": "8 Ni at 2.39 to 2.53 Å, 1 Ru at 2.58 Å and 3 Y (1 at 2.97, 1 at 3.12 and 1 at 3.13 Å) [distorted icosahedron]", "Ru": "1 Ru at 2.39 Å, 12 Ni (3 at 2.53, 3 at 2.58 and 6 at 2.74 Å) and 1 Y at 2.97 Å"}, "shortest_distances_of_other_pairs_Å": {"Y–Y": 3.79}, "lowest_mixture_of_other_formulas": [{"formula": "YNi5", "space_group": "P6/mmm", "share_of_atoms": 0.632, "formation_energy_eV_per_atom": -0.292, "structure_is_from": "the Materials Project"}, {"formula": "Ni", "share_of_atoms": 0.263}, {"formula": "Ru", "share_of_atoms": 0.105}], "energy_above_that_mixture_meV_per_atom": 33}, "structure": {"cell": {"a": 8.276, "c": 12.114}, "sites": [["Y", "6c", 0, 0, 0.3438], ["Ni", "9d", 0.5, 0, 0.5], ["Ni", "18f", 0.298, 0, 0], ["Ni", "18h", 0.1663, 0.8337, 0.4899], ["Ru", "6c", 0, 0, 0.0985]], "relaxed_in": "r²SCAN", "before_relaxation": {"source": "a calculated one from the Alexandria database", "space_group": "R-3m", "cell": {"a": 8.327, "c": 12.298}, "sites": [["Y", "6c", 0, 0, 0.344], ["Ni", "9d", 0.5, 0, 0.5], ["Ni", "18f", 0.2999, 0, 0], ["Ni", "18h", 0.1666, 0.8334, 0.4899], ["Ru", "6c", 0, 0, 0.0965]]}}, "run_times": {"relaxation_and_ground_state": ["The learned potential PET-OMat, first guess at the structure, which DFT may not use (19 atoms): 8 s on 4 vCPUs (Intel Xeon).", "r²SCAN single point, 2 runs (19 atoms): 16 s (50 k-points, spin-polarised) and 27 s (175 k-points, light settings) on 4 vCPUs.", "r²SCAN single point, 11 runs (19 atoms): from 14 s to 49 s (both of those: 175 k-points, spin-polarised, light settings) on 16 vCPUs (Intel Xeon), summing to 4.6 min.", "r²SCAN relaxation, 2 runs (19 atoms, 175 k-points, 6 steps): 20 s and 39 s (spin-polarised) on 16 vCPUs (Intel Xeon).", "r²SCAN single point with band energies (19 atoms, 400 k-points, bands at 110 k-points, spin-polarised): 56 s on 16 vCPUs (Intel Xeon).", "Together these used 1.8 vCPU-hours."]}}